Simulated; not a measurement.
{"formula": "CaRuIn4", "space_group": "Cmcm", "property": "relaxed structure and formation energy", "method": {"name": "r²SCAN", "program": "dft", "known_error": "On alloys and other crystals with few anions or none in our tests, it missed measured formation enthalpies by 0.05 eV per atom and volumes by 1.5% on average. Its competing phases and elements may have used any of our builds. Put on one zero, their energies agreed within 0.13 meV per atom in nine of ten, but about one magnetic run in fifty ended in another state."}, "notes": ["A learned potential took the relaxation's first steps, and DFT finished it. No distortion of lower symmetry was looked for, except any that an order of spins or orbitals brings, so the crystal may be unstable against one.", "The hull is built from a list of measured and predicted phases of these elements, in the same method. Most of those were relaxed by a learned potential and then loosely by DFT, which in a few left the potential's cell as it was.", "In our tests the cohesive energies of 22 transition metals missed by 0.4 eV per atom on average, and a compound carries its elements' errors in proportion.", "The states at the Fermi level are averaged over about 0.1 eV.", "A label such as In1 counts that element's sites, in the structure's order.", "The formation energy is relative to fcc Ca, hcp Ru and tetragonal In.", "Our list of phases has no other structure of this formula, so none was compared."], "values": {"formation_energy_eV_per_atom": -0.282, "energy_above_hull_meV_per_atom": 123, "cohesive_energy_eV_per_atom": 3.28, "band_gap_eV": 0.0, "states_at_fermi_level_per_eV_per_atom": 0.64, "unenhanced_sommerfeld_coefficient_mJ_per_K2_per_mol_of_atoms": 1.51, "density_g_per_cm3": 7.1, "volume_Å3_per_atom": 23.4, "magnetic_order": "none", "dimensions_of_bonding": 3, "is_polar": false, "nearest_neighbours_Å": {"Ru–In": 2.67, "In–In": 3.02, "Ca–In": 3.28}, "neighbours": {"Ca": "13 In at 3.28 to 3.87 Å and 2 Ru at 3.32 Å", "Ru": "7 In (1 at 2.67, 2 at 2.69 and 4 at 2.77 Å) and 2 Ca at 3.32 Å", "In1": "8 In (4 at 3.12, 2 at 3.15 and 2 at 3.73 Å) and 4 Ca at 3.63 Å [distorted cuboctahedron]", "In2": "1 Ru at 2.67 Å, 8 In (4 at 3.12 and 4 at 3.33 Å) and 3 Ca (1 at 3.35 and 2 at 3.87 Å)", "In3": "3 Ru (1 at 2.69 and 2 at 2.77 Å), 6 In at 3.02 to 3.33 Å and 3 Ca (2 at 3.28 and 1 at 3.51 Å)"}, "lowest_mixture_of_other_formulas": [{"formula": "CaIn2", "space_group": "P6_3/mmc", "share_of_atoms": 0.5, "formation_energy_eV_per_atom": -0.594, "structure_is_from": "the Materials Project"}, {"formula": "RuIn3", "space_group": "P4_2/mnm", "share_of_atoms": 0.444, "formation_energy_eV_per_atom": -0.243, "structure_is_from": "the Materials Project"}, {"formula": "Ru", "share_of_atoms": 0.056}], "energy_above_that_mixture_meV_per_atom": 123}, "structure": {"cell": {"a": 4.435, "b": 16.973, "c": 7.462}, "sites": [["Ca", "4c", 0, 0.3714, 0.25], ["Ru", "4c", 0, 0.7261, 0.25], ["In", "4a", 0, 0, 0], ["In", "4c", 0, 0.5687, 0.25], ["In", "8f", 0, 0.1847, 0.0479]], "relaxed_in": "r²SCAN", "before_relaxation": {"source": "a calculated one from the Alexandria database", "space_group": "Cmcm", "cell": {"a": 4.483, "b": 16.972, "c": 7.562}, "sites": [["Ca", "4c", 0, 0.3696, 0.25], ["Ru", "4c", 0, 0.726, 0.25], ["In", "4a", 0, 0, 0], ["In", "4c", 0, 0.567, 0.25], ["In", "8f", 0, 0.1848, 0.0488]]}}, "notes_on_the_results": {"notes": ["No lower state came from starting with parallel or opposed spins."]}, "run_times": {"relaxation_and_ground_state": ["The learned potential PET-MAD, first guess at the structure, which DFT may not use (12 atoms): 11 s on 4 vCPUs (Intel Xeon).", "r²SCAN single point, 3 runs (12 atoms): from 18 s (40 k-points, spin-polarised) to 28 s (144 k-points, light settings) on 4 vCPUs (Intel Xeon), summing to 69 s.", "r²SCAN single point, 8 runs: from 8 s (12 atoms, 144 k-points, spin-polarised, light settings) to 38 s (24 atoms, 96 k-points, spin-polarised, light settings) on 16 vCPUs (Intel Xeon), summing to 3.1 min.", "r²SCAN relaxation, 2 runs (12 atoms): 22 s (160 k-points, 6 steps) and 24 s (360 k-points, 5 steps) on 16 vCPUs (Intel Xeon).", "r²SCAN single point with band energies (12 atoms, 162 k-points, bands at 152 k-points): 20 s on 16 vCPUs (Intel Xeon).", "Together these used 72 vCPU-minutes."]}}